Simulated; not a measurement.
{"formula": "SrCrVO5", "space_group": "C2/c", "property": "magnetic ordering temperature, exchange couplings and magnons", "method": {"name": "r²SCAN linear response, with a classical Monte Carlo", "program": "The DFT code and UppASD 6.0.2", "known_error": "On insulators it came within a fifth of the measured ordering temperature for 10 of 16 in our first test, but within a quarter for only 3 of 11 in a second, where it gave 0.5 to 5 times the measured one."}, "notes": ["These values belong to the calculated collinear order, which may well not be the real one, and another order would have others.", "The spins are turned slightly, with all the electrons free to relax, and the energy is mapped on E = −Σ J e·e over pairs of unit vectors, so a positive J favours parallel spins.", "The response is on a k-mesh of 180 points, with 172 empty bands and a smearing of 0.05 eV.", "The response leaves out the U with which the crystal was relaxed.", "The model leaves out anisotropy, which can hold a collinear order against a small gain.", "The Curie–Weiss temperature is much rougher than an ordering temperature, and can have the wrong sign where couplings compete.", "A coupling's neighbours are the number of such pairs that an atom of its first site has, on average.", "With the same couplings, quantum spins S would have mean-field and Curie–Weiss temperatures (S + 1)/S times as large as these classical ones.", "For Cr, Mn, Fe and Ni, r²SCAN's couplings are about 1.1 to 1.7 times too strong (judging by Alaei et al., arXiv:2504.15764). Classical spins order too low, which partly hides that in the temperature.", "The remaining notes are on the crystal's structure and ground state.", "In our tests on oxides, the gap in r²SCAN with a U missed measured ones by 0.5 eV on average, and was about as often too wide as too narrow.", "r²SCAN+U can choose the wrong magnetic order, or give one to a crystal that really has none."], "caution": "Some of these results are doubtful; see the notes after them.", "structure": {"cell": {"a": 6.864, "b": 9.081, "c": 7.202, "beta": 113.58}, "sites": [["Sr", "4e", 0, 0.3234, 0.25], ["Cr", "4a", 0, 0, 0], ["V", "4e", 0, 0.6861, 0.25], ["O", "4e", 0, 0.0634, 0.25], ["O", "8f", 0.0989, 0.2064, 0.61], ["O", "8f", 0.1901, 0.4283, 0.9108]], "relaxed_in": "r²SCAN+U (U = 1 eV on Cr and 1 eV on V)", "starting_structure": "a calculated one from the Alexandria database"}, "values": {"neel_temperature_K": null, "mean_field_temperature_K": null, "curie_weiss_temperature_K": -221, "model_keeps_the_order": false, "magnon_bandwidth_meV": null, "mean_spins_with_what_they_induce_μB": {"Cr": 2.88}, "chief_couplings": [{"pair": "Cr–Cr", "distance_Å": 3.6, "neighbours": 2, "spins": "opposed", "J_meV": -28.0}, {"pair": "Cr–Cr", "distance_Å": 5.69, "neighbours": 2, "spins": "parallel", "J_meV": -0.5}, {"pair": "Cr–Cr", "distance_Å": 5.69, "neighbours": 2, "spins": "parallel", "J_meV": 0.3}, {"pair": "Cr–Cr", "distance_Å": 6.35, "neighbours": 2, "spins": "opposed", "J_meV": -1.2}]}, "ground_state": {"method": "r²SCAN+U", "program": "dft", "energy_above_hull_meV_per_atom": 76, "magnetic_order": "antiferromagnetic"}, "notes_on_the_results": {"notes": ["In this calculation it is an insulator.", "All of one atom's couplings add up to: Cr +59.5 meV. In such a sum each counts as positive where it favours this order. The model fades them out between 7 and 14 Å, and each sum is of the faded ones, though the chief couplings are given whole. In the model, parallel spins lie 58 meV per spin above this order, with the structure held.", "Cooled in UppASD, the model ends in another collinear order, 0.42 meV per spin below this order. That gain is 1.4% of the cooled state's energy. In that state the Cr–Cr pairs at 5.69 Å that are parallel in this order have a mean cosine of −1.00, and the Cr–Cr pairs at 7.43 Å that are opposed in this order have a mean cosine of +1.00.", "In a classical Monte Carlo (UppASD) the cooled state orders at 70 K, against 233 K in mean field. Since that state isn't the collinear order that was calculated, neither of its temperatures is given as a value. In one direction its order has next to no stiffness, since its layers or chains are hardly coupled or since couplings cancel, and a lone layer or chain of such spins never quite orders. So the Monte Carlo's figure is only an estimate: the temperature at which the order spreads across the finite sample that was simulated, or across one of its layers. Whether and where the real crystal orders would depend on its anisotropy and on quantum fluctuations, which are left out."]}, "run_times": {"this_property": ["r²SCAN single point (16 atoms, 84 k-points, spin-polarised, light settings): 7 s on 16 vCPUs (AMD EPYC).", "r²SCAN single point with exchange couplings (16 atoms, 180 k-points, spin-polarised): 8.0 min on 16 vCPUs (AMD EPYC).", "UppASD, classical Heisenberg Monte Carlo temperature scan with the model's ground state (2 spins and 106 couplings per cell, supercells of some thousands of spins): 29 s on 16 vCPUs (AMD EPYC).", "Together these used 2.3 vCPU-hours."]}}